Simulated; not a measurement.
{"formula": "InIBr2", "space_group": "C2/m", "property": "band gap", "method": {"name": "HSE06, without phonons or spin–orbit coupling, but for the values that name the coupling", "program": "dft", "known_error": "In our tests on 31 oxides and halides of Zn, Cd, Ga, In, Ge, Sn or Sb, HSE06's gap was nearly always narrower than the measured one, by 0.55 eV on average."}, "notes": ["HSE06's band edges were sought on its k-mesh, at points where the ground state's bands lie at or near their edges, and where its own levels pointed to a narrower gap. So a place that symmetry doesn't fix is usually taken from those bands, and is only rough.", "The change that spin–orbit coupling makes to the gap is from HSE06 made self-consistent with it.", "Coordinates of k are in the reciprocal axes of the conventional cell."], "values": {"band_gap_eV": 2.97, "gap_type": "indirect", "valence_top_at": "zone-boundary point k = (0, 1, 0)", "conduction_bottom_at": "near k = (0.56, 0, −0.41)", "least_direct_gap_eV": 3.16, "least_direct_gap_at": "near k = (0.61, 0, −0.46)", "band_gap_with_spin_orbit_eV": 2.8, "least_direct_gap_with_spin_orbit_eV": 3.01}, "structure": {"cell": {"a": 6.769, "b": 12.288, "c": 6.781, "beta": 106.12}, "sites": [["In", "4g", 0, 0.1673, 0], ["I", "4i", 0.2331, 0, 0.2643], ["Br", "8j", 0.2387, 0.3214, 0.237]], "relaxed_in": "r²SCAN+rVV10", "starting_structure": "a calculated one from the Alexandria database"}, "ground_state": {"method": "r²SCAN+rVV10", "program": "dft", "energy_above_hull_meV_per_atom": 1, "band_gap_eV": 2.43, "band_gap_with_spin_orbit_eV": 2.26, "magnetic_order": "none"}, "run_times": {"this_property": ["HSE06 single point with band energies, 2 runs (8 atoms): 7 s (18 k-points, bands at 5 k-points) and 19 s (36 k-points, bands at 7 k-points) on 16 vCPUs.", "HSE06+SOC single point with band energies (8 atoms, 18 k-points, bands at 5 k-points): 1.8 min on 16 vCPUs (Intel Xeon).", "Together these used 35 vCPU-minutes."]}}